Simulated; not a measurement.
{"formula": "BiSnSe", "space_group": "P3m1", "property": "orbital make-up of the electronic states", "method": {"name": "r²SCAN+rVV10, with Löwdin's projections of the states", "program": "our DFT code", "known_error": "In our tests on 61 crystals, our DFT code and VASP agreed within 0.05 eV on a centre and 1 point on a share nine times in ten, but another choice of orbitals often changes a share by 10 to 60% of itself, and typically moves a centre by 0.1 eV, or by 0.3 for an early metal's d and 0.7 for a metal's p."}, "notes": ["Our DFT code projects the states on free atoms' orbitals, made orthogonal by Löwdin's method, and our own script averages over energy, so counts and shares are approximate.", "A shell's centre is the mean energy of the middle 80% of its filled states, over all its element's atoms, and its marks are the means around their 10% and 90% points. Its count includes its share of the bonds, so a formally empty shell has one too.", "Energies are from the valence-band top, and states are counted down to −17 eV. A shell may have gaps between its marks, so its centre is a mean and needn't be a level. Weight in a distant band can pull a mark far out, and the centre too.", "The shares of the highest filled and the lowest empty state are means over any states that are degenerate with them. Those within 0.3 eV can differ, since a flatter band nearby can outweigh that state.", "The rest of the states lies in shells that aren't named, such as most elements' outer s, or in no orbital, as between the atoms.", "These states are calculated without spin–orbit coupling, which would split Bi 6p, Se 4p and Sn 5p, and could mix or swap the make-up of the band edges.", "The remaining notes are on the crystal's structure and ground state.", "Without spin–orbit coupling, the gap in r²SCAN+rVV10 of a compound of Pb, Bi or Po can be far wider than the real one, as it is in PbTe and Bi₂Te₃.", "With spin–orbit coupling a gap in r²SCAN+rVV10 is usually too narrow, so it needn't be nearer the real one than the gap without."], "values": {"filled_shells": {"Bi 6s": {"electrons_per_atom": 1.8, "centre_eV": -10.8, "lower_mark_eV": -12.7, "upper_mark_eV": -6.5}, "Bi 6p": {"electrons_per_atom": 3.1, "centre_eV": -2.62, "lower_mark_eV": -7.4, "upper_mark_eV": -0.8}, "Sn 5s": {"electrons_per_atom": 1.8, "centre_eV": -6.33, "lower_mark_eV": -9.3, "upper_mark_eV": -1.1}, "Sn 5p": {"electrons_per_atom": 1.9, "centre_eV": null, "lower_mark_eV": null, "upper_mark_eV": -1.2}, "Se 4p": {"electrons_per_atom": 4.5, "centre_eV": -3.35, "lower_mark_eV": -6.5, "upper_mark_eV": -1.2}}, "shares_within_0.3_eV_of_the_valence_band_top_percent": {"Bi 6p": 38, "Se 4p": 27, "Sn 5p": 14, "Sn 5s": 13, "Bi 6s": 4, "the rest": 4}, "shares_within_0.3_eV_of_the_conduction_band_bottom_percent": {"Sn 5p": 44, "Bi 6p": 28, "Se 4p": 8, "Bi 6s": 7, "Sn 5s": 2, "the rest": 12}, "shares_of_the_highest_filled_state_percent": {"Bi 6p": 41, "Se 4p": 24, "Sn 5p": 13, "Sn 5s": 12, "Bi 6s": 6, "the rest": 4}, "shares_of_the_lowest_empty_state_percent": {"Sn 5p": 43, "Bi 6p": 29, "Bi 6s": 7, "Se 4p": 7, "Sn 5s": 3, "the rest": 11}}, "structure": {"cell": {"a": 4.313, "c": 11.232}, "sites": [["Bi", "1a", 0, 0, 0], ["Bi", "1b", "1/3", "2/3", 0.1532], ["Sn", "1a", 0, 0, 0.486], ["Sn", "1c", "2/3", "1/3", 0.7963], ["Se", "1b", "1/3", "2/3", 0.6747], ["Se", "1c", "2/3", "1/3", 0.3633]], "relaxed_in": "r²SCAN+rVV10", "starting_structure": "a calculated one from the Alexandria database"}, "ground_state": {"method": "r²SCAN+rVV10", "program": "our DFT code", "energy_above_hull_meV_per_atom": 58, "magnetic_order": "none"}, "notes_on_the_results": {"notes": ["Part of Sn 5p lies far down, among the s bands, which pull its lower mark down to −12.1 eV, and can pull its centre too, which comes out at −4.11 eV, so neither is given as a value.", "The remaining notes are on the crystal's structure and ground state.", "Spin–orbit coupling takes the ground state's density of states at the Fermi level from 0.00 to 0.05 per eV per atom."]}, "run_times": {"this_property": ["Our DFT code, r²SCAN+rVV10 single point with density of states (6 atoms, 192 k-points, 1,125-point k-mesh for the density of states): 23 s on 16 vCPUs (AMD EPYC)."]}}